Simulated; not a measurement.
{"material": "amorphous Ge₁₈In₁₆Se₃₇S₂₉", "family": "selector and phase-change alloys", "design": {"base": "Se", "second": "Ge", "second_percent": 18, "third": "S", "third_percent": 29, "fourth": "In", "fourth_percent": 16}, "nominal_atomic_percent": {"Ge": 18.0, "In": 16.0, "S": 29.0, "Se": 37.0}, "method": "One cell of this glass, which learned potentials quenched from the melt and DFT then relaxed. One cell's values scatter about the glass's. The melts were cooled under a load, which was chosen to bring six trial glasses near their measured densities. So fast a quench leaves more disorder than a real glass has, and the composition may really crystallise or unmix. VASP then calculated the cells in r²SCAN+rVV10 at one k-point, without spin. A cell counts as relaxed if no force is over 0.15 eV/Å. A learned potential proposes how the ions follow a strain or a field, and directions in which it slides are pinned. That can leave one cell's modulus a fifth too high. The moduli are Voigt's averages, an upper bound. Neighbours are counted within 0.4 Å of the sum of their covalent radii but not across four-membered rings, and their means are over the atoms. The mean bond length averages each kind of bond's median. The formation energy is from the elements' crystals and molecules, whose runs had their own cutoff and k-meshes, with no correction. The electrons' responses are plain r²SCAN's. The spectrum is of independent electrons on a finer mesh, with the empty bands raised by HSE06's shift. Tauc's line is fitted where α is 100,000 to 400,000 per cm. The index is at 1550 nm, from that spectrum alone. The index leaves out the defects' absorption, below the Tauc gap or under 0.25 eV in r²SCAN. A nearly gapless cell's index can be a fifth from the others'.", "check_against_measurements": {"summary": "Against measurements on chalcogenide films and glasses, this method's mean error, and its root-mean-square error in a change, were: density 3% low and 4% (32 cases, and 1 with no value); Young's modulus 14% low and 20% (32 cases); index 7% high and 11% (18 cases); dielectric constant κ 4% high and 24% (8 cases, and 2 with no value); Tauc gap 22% low and 29% (27 cases). Over amorphous materials of all sorts, they were 1% high and 2% for 50 bond lengths, and 1% high and 13% for 53 coordination numbers. Between like materials the Tauc gap did no better than predicting no change. There were too few cases to judge dielectric constant κ. No formation energy or thermal conductivity was compared.", "properties": {"density": {"bar": "met", "least_change_taken_as_resolved": "10%"}, "Young's modulus": {"bar": "missed, with an error in a change of 20%, against a bar of 13% and 44% for predicting no change", "least_change_taken_as_resolved": "22%"}, "refractive index": {"bar": "missed, with an error in a change of 11%, against a bar of 3.5% and 22% for predicting no change", "least_change_taken_as_resolved": "13%"}, "mean bond length": {"bar": "missed, with an error in a change of 2.7% among films, against a bar of 2% and 22% for predicting no change", "least_change_taken_as_resolved": "4%"}, "mean coordination number": {"bar": "missed, with an error in a change of 13% (15% among films), against a bar of 10% and 69% for predicting no change", "least_change_taken_as_resolved": "17%"}}, "failed": {"Tauc gap, between like materials": "an error in a change of 29%, against a bar of 9% and 24% for predicting no change"}}, "atoms_in_the_cell": {"Ge": 18, "In": 16, "S": 29, "Se": 37}, "density_g_per_cm3": 4.117, "youngs_modulus_gpa": 18.092, "mean_coordination": 2.94, "mean_bond_length_angstrom": 2.459, "formation_energy_ev_per_atom": -0.336, "bulk_modulus_gpa": 13.952, "shear_modulus_gpa": 7.046, "failures": [], "structure_from_the_learned_potential": {"cubic_cell_side_angstrom": 14.042, "positions_angstrom": {"Ge": [[7.084, 3.501, 3.671], [10.779, 1.183, 10.904], [3.074, 12.479, 13.494], [0.08, 8.861, 3.078], [2.159, 6.416, 1.452], [10.116, 4.997, 5.256], [5.836, 12.113, 11.081], [4.908, 4.549, 1.049], [12.776, 2.734, 5.65], [1.456, 7.95, 7.821], [5.964, 9.762, 7.296], [13.967, 10.994, 9.099], [4.825, 3.433, 12.399], [13.607, 7.567, 10.116], [8.087, 7.01, 7.214], [10.235, 7.909, 13.593], [10.157, 3.705, 1.8], [8.526, 12.195, 4.628]], "In": [[6.696, 3.769, 8.734], [2.694, 3.426, 6.959], [10.006, 13.281, 13.246], [13.075, 11.098, 5.177], [1.263, 4.817, 10.545], [2.499, 9.232, 0.071], [4.433, 1.101, 9.796], [0.851, 0.373, 5.277], [9.783, 10.699, 2.018], [5.004, 12.265, 5.111], [1.718, 11.93, 2.642], [13.471, 13.6, 12.507], [7.839, 10.037, 12.899], [8.31, 0.039, 8.435], [4.568, 6.706, 7.214], [0.257, 1.405, 9.057]], "S": [[2.339, 10.835, 12.238], [11.974, 4.603, 6.464], [2.772, 4.299, 1.611], [4.985, 9.819, 5.304], [6.829, 13.525, 4.113], [2.333, 6.818, 6.175], [12.108, 13.126, 0.409], [10.357, 4.495, 13.753], [3.995, 4.048, 4.898], [10.192, 7.771, 11.327], [5.154, 2.461, 4.252], [9.956, 7.071, 6.015], [5.601, 10.126, 11.882], [8.963, 12.288, 6.844], [10.198, 5.524, 3.102], [4.842, 8.611, 8.762], [12.983, 5.7, 11.044], [7.884, 12.717, 10.574], [13.317, 7.602, 7.886], [13.654, 13.033, 3.625], [4.366, 12.41, 9.341], [11.112, 13.023, 10.919], [0.796, 2.863, 4.833], [0.403, 10.135, 1.253], [5.281, 2.467, 0.314], [9.482, 1.605, 12.614], [6.269, 2.486, 10.987], [0.599, 3.879, 8.32], [6.491, 6.613, 5.759]], "Se": [[9.524, 9.826, 10.912], [0.345, 6.532, 2.98], [2.043, 7.323, 10.129], [8.389, 5.614, 9.104], [4.249, 4.695, 8.8], [4.056, 11.539, 1.367], [8.039, 12.135, 0.386], [1.481, 13.976, 0.228], [8.191, 9.95, 3.921], [13.17, 9.718, 10.969], [1.472, 9.991, 4.649], [5.924, 12.193, 7.753], [1.337, 6.969, 13.358], [3.879, 7.952, 1.879], [2.632, 2.776, 11.604], [3.113, 13.745, 4.197], [13.023, 2.051, 11.352], [8.241, 9.327, 7.693], [2.631, 0.927, 7.835], [11.678, 6.187, 0.258], [8.345, 3.494, 5.728], [5.131, 5.668, 12.976], [4.793, 13.808, 12.419], [9.979, 1.987, 8.863], [0.784, 12.976, 10.265], [12.205, 11.445, 7.609], [12.126, 2.432, 2.078], [8.028, 7.913, 0.318], [11.954, 9.123, 3.936], [6.376, 5.535, 2.636], [12.814, 0.7, 7.007], [8.326, 2.207, 2.098], [11.288, 1.713, 4.128], [11.334, 9.9, 0.101], [1.971, 10.261, 8.142], [10.473, 12.769, 3.476], [6.221, 1.437, 7.652]]}}, "structure_relaxed_by_dft": {"cubic_cell_side_angstrom": 14.131, "positions_angstrom": {"Ge": [[7.112, 3.515, 3.729], [10.886, 1.206, 10.95], [2.97, 12.532, 13.499], [0.021, 8.912, 2.997], [2.129, 6.434, 1.445], [10.207, 4.955, 5.308], [5.858, 12.2, 11.205], [4.93, 4.566, 1.074], [12.985, 2.709, 5.619], [1.485, 8.031, 7.75], [6.132, 9.745, 7.408], [14.005, 11.092, 8.958], [4.684, 3.477, 12.48], [13.673, 7.675, 10.019], [8.2, 6.932, 7.381], [10.279, 8.031, 13.737], [10.153, 3.785, 1.821], [8.622, 12.196, 4.758]], "In": [[6.665, 3.745, 8.819], [2.712, 3.488, 7.032], [10.022, 13.445, 13.325], [12.927, 11.337, 4.971], [1.223, 4.928, 10.637], [2.435, 9.25, 14.116], [4.578, 0.914, 9.78], [0.957, 0.322, 5.331], [10.062, 10.776, 2.126], [5.19, 12.311, 5.315], [1.804, 11.888, 2.756], [13.521, 13.603, 12.447], [7.859, 10.19, 13.234], [8.425, 0.067, 8.561], [4.634, 6.749, 7.342], [0.267, 1.492, 9.12]], "S": [[2.304, 10.858, 12.229], [12.094, 4.543, 6.458], [2.795, 4.337, 1.7], [5.252, 9.823, 5.372], [6.983, 13.552, 4.16], [2.45, 6.876, 6.159], [12.175, 13.14, 0.346], [10.212, 4.676, 13.884], [4.09, 4.106, 4.987], [10.138, 7.894, 11.454], [5.176, 2.485, 4.3], [10.088, 6.992, 6.204], [5.676, 10.215, 12.073], [8.898, 12.236, 6.998], [10.219, 5.574, 3.167], [4.908, 8.704, 8.874], [12.984, 5.847, 10.974], [7.92, 12.853, 10.738], [13.431, 7.685, 7.776], [13.898, 13.223, 3.479], [4.454, 12.354, 9.389], [11.152, 13.107, 10.989], [0.941, 2.846, 4.863], [0.361, 10.223, 1.21], [5.258, 2.492, 0.29], [9.551, 1.67, 12.631], [6.16, 2.494, 11.067], [0.593, 3.958, 8.37], [6.608, 6.606, 5.905]], "Se": [[9.493, 9.936, 11.107], [0.267, 6.574, 2.938], [2.017, 7.436, 10.087], [8.35, 5.588, 9.318], [4.24, 4.734, 8.928], [4.0, 11.638, 1.298], [8.192, 12.283, 0.616], [1.423, 14.118, 0.004], [8.361, 9.971, 3.959], [13.14, 9.827, 10.82], [1.308, 10.017, 4.673], [6.176, 12.165, 7.9], [1.252, 6.948, 13.436], [3.827, 8.018, 1.82], [2.435, 2.933, 11.858], [3.242, 13.699, 4.375], [13.112, 2.052, 11.441], [8.405, 9.254, 7.897], [2.671, 0.983, 7.974], [11.712, 6.248, 0.165], [8.407, 3.488, 5.772], [5.115, 5.71, 13.095], [4.726, 13.886, 12.465], [10.16, 1.968, 8.857], [0.734, 13.035, 10.167], [12.214, 11.509, 7.492], [12.195, 2.563, 1.969], [8.127, 8.027, 0.515], [11.942, 9.168, 3.801], [6.438, 5.545, 2.65], [12.98, 0.692, 6.994], [8.379, 2.233, 2.149], [11.489, 1.768, 4.035], [11.398, 10.086, 14.08], [1.967, 10.359, 8.104], [10.658, 12.824, 3.753], [6.311, 1.394, 7.684]]}}, "run_times": ["melt and quench on a learned NEP in LAMMPS, and an anneal on PET-MAD-S 1.6, 6 runs (100 atoms): 1,069 to 1,446 s each on 4 vCPUs (AMD EPYC).", "r²SCAN+rVV10 relaxation in VASP, 6 runs (100 atoms): 441 to 1,262 s each on 16 vCPUs (AMD EPYC, Intel Xeon).", "r²SCAN response to a field in VASP, with no result, 2 runs: 117 to 131 s each on 16 vCPUs (AMD EPYC).", "r²SCAN+rVV10 elastic constants in VASP, 6 runs (100 atoms): 651 to 1,119 s each on 16 vCPUs (AMD EPYC, Intel Xeon).", "HSE06 levels in VASP, 4 runs (100 atoms): 171 to 2,177 s each on 16 vCPUs (AMD EPYC, Intel Xeon).", "r²SCAN optical spectrum in VASP, 4 runs (100 atoms): 554 to 1,189 s each on 16 vCPUs (AMD EPYC).", "r²SCAN response to a field in VASP, 2 runs (100 atoms): 1,155 to 2,312 s each on 16 vCPUs (AMD EPYC, Intel Xeon).", "r²SCAN+rVV10 force constants in VASP, 2 runs (100 atoms): 627 to 642 s each on 16 vCPUs (AMD EPYC)."]}